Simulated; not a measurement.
{"material": "amorphous Sb₂₇Ge₅Te₅₆S₁₂", "family": "infrared chalcogenide glasses", "design": {"base": "Te", "second": "S", "second_percent": 12, "third": "Ge", "third_percent": 5, "fourth": "Sb", "fourth_percent": 27}, "nominal_atomic_percent": {"Ge": 5.0, "S": 12.0, "Sb": 27.0, "Te": 56.0}, "method": "One cell of this glass, which learned potentials quenched from the melt and DFT then relaxed. One cell's values scatter about the glass's. The melts were cooled under a load, which was chosen to bring six trial glasses near their measured densities. So fast a quench leaves more disorder than a real glass has, and the composition may really crystallise or unmix. VASP then calculated the cells in r²SCAN+rVV10 at one k-point, without spin. A cell counts as relaxed if no force is over 0.15 eV/Å. A learned potential proposes how the ions follow a strain or a field, and directions in which it slides are pinned. That can leave one cell's modulus a fifth too high. The moduli are Voigt's averages, an upper bound. Neighbours are counted within 0.4 Å of the sum of their covalent radii but not across four-membered rings, and their means are over the atoms. The mean bond length averages each kind of bond's median. The formation energy is from the elements' crystals and molecules, whose runs had their own cutoff and k-meshes, with no correction. The electrons' responses are plain r²SCAN's. The spectrum is of independent electrons on a finer mesh, with the empty bands raised by HSE06's shift. Tauc's line is fitted where α is 100,000 to 400,000 per cm. The index is at 1550 nm, from that spectrum alone. The index leaves out the defects' absorption, below the Tauc gap or under 0.25 eV in r²SCAN. A nearly gapless cell's index can be a fifth from the others'.", "check_against_measurements": {"summary": "Against measurements on chalcogenide films and glasses, this method's mean error, and its root-mean-square error in a change, were: density 3% low and 4% (32 cases, and 1 with no value); Young's modulus 14% low and 20% (32 cases); index 7% high and 11% (18 cases); dielectric constant κ 4% high and 24% (8 cases, and 2 with no value); Tauc gap 22% low and 29% (27 cases). Over amorphous materials of all sorts, they were 1% high and 2% for 50 bond lengths, and 1% high and 13% for 53 coordination numbers. Between like materials the Tauc gap did no better than predicting no change. There were too few cases to judge dielectric constant κ. No formation energy or thermal conductivity was compared.", "properties": {"density": {"bar": "met", "least_change_taken_as_resolved": "10%"}, "Young's modulus": {"bar": "missed, with an error in a change of 20%, against a bar of 13% and 44% for predicting no change", "least_change_taken_as_resolved": "22%"}, "refractive index": {"bar": "missed, with an error in a change of 11%, against a bar of 3.5% and 22% for predicting no change", "least_change_taken_as_resolved": "13%"}, "mean bond length": {"bar": "missed, with an error in a change of 2.7% among films, against a bar of 2% and 22% for predicting no change", "least_change_taken_as_resolved": "4%"}, "mean coordination number": {"bar": "missed, with an error in a change of 13% (15% among films), against a bar of 10% and 69% for predicting no change", "least_change_taken_as_resolved": "17%"}}, "failed": {"Tauc gap, between like materials": "an error in a change of 29%, against a bar of 9% and 24% for predicting no change"}}, "atoms_in_the_cell": {"Ge": 5, "S": 12, "Sb": 26, "Te": 55}, "density_g_per_cm3": 5.52, "youngs_modulus_gpa": 19.0, "mean_coordination": 2.551, "mean_bond_length_angstrom": 2.784, "formation_energy_ev_per_atom": -0.016, "static_dielectric_constant": 43.974, "refractive_index": 4.569, "tauc_gap_ev": 0.718, "bulk_modulus_gpa": 18.89, "shear_modulus_gpa": 7.13, "electronic_dielectric_constant": 17.669, "hse06_gap_between_levels_at_gamma_ev": 0.911, "failures": [], "structure_from_the_learned_potential": {"cubic_cell_side_angstrom": 14.7, "positions_angstrom": {"Ge": [[4.804, 3.4, 13.209], [2.166, 10.381, 6.284], [12.307, 6.766, 2.251], [6.651, 6.171, 6.419], [3.518, 10.047, 12.349]], "S": [[8.163, 11.571, 6.509], [7.607, 6.627, 4.491], [1.784, 9.847, 4.103], [0.245, 6.902, 5.67], [2.931, 0.399, 3.927], [4.634, 1.049, 13.236], [14.434, 7.262, 2.537], [9.599, 10.747, 10.426], [9.123, 2.185, 4.314], [11.411, 1.855, 13.814], [13.032, 13.908, 9.33], [11.212, 7.481, 4.056]], "Sb": [[5.687, 0.403, 10.062], [8.58, 9.295, 5.611], [10.125, 8.434, 9.718], [1.964, 1.11, 1.76], [11.427, 1.35, 4.741], [2.256, 2.306, 5.362], [0.41, 7.487, 8.042], [10.488, 5.389, 5.356], [8.924, 2.283, 1.891], [8.301, 11.036, 13.726], [14.407, 12.752, 14.137], [5.532, 8.265, 1.488], [13.151, 3.299, 7.664], [6.849, 0.424, 14.139], [14.149, 8.878, 4.495], [2.66, 6.718, 14.451], [13.624, 2.729, 14.329], [0.556, 13.876, 8.424], [1.445, 4.259, 11.073], [8.161, 13.136, 2.878], [4.168, 4.197, 2.188], [12.83, 11.173, 10.605], [7.146, 11.412, 9.895], [10.449, 12.141, 7.245], [12.088, 0.512, 11.606], [0.495, 12.5, 3.1]], "Te": [[7.976, 13.655, 11.472], [5.71, 6.355, 13.829], [4.733, 6.537, 10.496], [2.189, 3.746, 14.003], [8.057, 5.298, 9.739], [7.868, 3.283, 13.382], [2.5, 12.914, 1.116], [3.978, 1.287, 7.757], [8.604, 8.947, 0.926], [13.945, 0.314, 2.046], [14.526, 7.384, 13.794], [6.363, 9.682, 12.1], [2.02, 7.128, 11.355], [14.519, 0.765, 6.166], [13.409, 4.872, 12.2], [1.967, 1.294, 9.854], [7.165, 8.206, 7.996], [3.056, 9.638, 0.239], [4.908, 11.768, 3.915], [9.896, 10.833, 2.985], [10.006, 14.439, 1.166], [6.9, 5.583, 1.572], [10.327, 5.537, 13.869], [0.719, 11.485, 11.713], [4.195, 12.625, 9.948], [11.467, 12.676, 4.667], [6.379, 12.291, 0.719], [5.864, 9.205, 4.374], [3.872, 12.375, 6.389], [0.042, 0.8, 12.467], [11.751, 12.255, 13.0], [10.734, 1.599, 7.433], [1.285, 3.772, 3.012], [6.263, 1.286, 2.114], [5.082, 3.578, 4.789], [11.318, 9.436, 7.159], [3.82, 12.68, 12.689], [7.759, 3.963, 7.223], [11.728, 5.944, 7.836], [13.668, 10.841, 1.475], [6.113, 0.259, 5.84], [4.075, 5.908, 6.125], [11.731, 7.922, 14.601], [3.133, 8.461, 7.792], [4.443, 3.805, 10.516], [11.781, 4.282, 1.732], [3.198, 6.813, 2.629], [11.956, 3.204, 10.446], [12.589, 8.336, 11.097], [8.673, 7.128, 12.237], [12.932, 3.922, 4.743], [8.273, 2.632, 10.743], [14.535, 10.776, 7.286], [7.59, 14.512, 8.085], [1.192, 4.709, 8.132]]}}, "structure_relaxed_by_dft": {"cubic_cell_side_angstrom": 14.871, "positions_angstrom": {"Ge": [[4.689, 3.495, 13.702], [2.242, 10.579, 6.269], [12.428, 6.896, 2.126], [6.93, 6.193, 6.57], [2.766, 10.072, 12.567]], "S": [[8.498, 11.591, 6.797], [7.97, 6.683, 4.692], [1.781, 9.939, 4.095], [0.414, 6.773, 5.501], [2.995, 0.305, 3.793], [4.404, 1.133, 13.477], [14.594, 7.341, 2.285], [9.98, 10.866, 10.422], [9.301, 2.096, 4.238], [11.411, 1.711, 13.839], [13.504, 13.983, 9.473], [11.442, 7.529, 4.007]], "Sb": [[5.51, 0.26, 10.189], [8.938, 9.341, 5.812], [10.208, 8.499, 9.744], [1.965, 1.277, 1.752], [11.596, 1.292, 4.684], [2.304, 2.039, 5.438], [0.548, 7.345, 7.911], [10.609, 5.372, 5.201], [9.168, 2.14, 1.789], [8.465, 11.399, 14.119], [14.416, 12.995, 14.335], [5.726, 8.505, 1.848], [13.148, 3.334, 7.631], [6.649, 0.613, 14.244], [14.409, 8.767, 4.384], [2.729, 6.779, 0.005], [13.569, 2.738, 14.377], [0.845, 13.978, 8.399], [1.396, 4.238, 11.092], [8.344, 13.26, 3.083], [4.401, 4.3, 2.337], [13.324, 11.51, 10.505], [7.624, 11.698, 9.915], [10.821, 12.198, 7.413], [12.153, 0.512, 11.725], [0.436, 12.619, 3.154]], "Te": [[8.152, 13.737, 11.84], [5.524, 6.604, 14.094], [4.4, 6.906, 11.121], [1.887, 4.127, 14.329], [8.134, 4.993, 9.872], [7.722, 3.301, 13.426], [2.468, 12.726, 1.111], [4.14, 1.368, 7.95], [8.564, 9.183, 1.151], [14.183, 0.265, 2.021], [14.123, 7.972, 13.594], [6.617, 9.97, 12.48], [1.589, 7.248, 11.278], [14.726, 0.658, 6.212], [13.362, 4.778, 12.261], [2.222, 1.358, 10.124], [7.45, 8.228, 8.21], [2.438, 10.014, 0.365], [5.064, 11.728, 3.976], [9.999, 10.934, 3.185], [10.142, 14.405, 1.2], [6.879, 5.885, 1.708], [10.087, 6.079, 14.087], [0.954, 12.004, 11.817], [4.402, 12.457, 9.889], [11.555, 12.87, 4.768], [6.5, 12.504, 0.963], [6.147, 9.246, 4.651], [4.022, 12.615, 6.386], [14.82, 0.813, 12.59], [11.974, 12.311, 12.942], [10.891, 1.516, 7.425], [1.382, 3.656, 3.127], [6.409, 1.549, 2.081], [5.262, 3.586, 4.934], [11.709, 9.468, 7.266], [4.474, 12.199, 12.703], [8.024, 3.934, 7.303], [11.781, 5.987, 7.697], [13.567, 11.127, 1.544], [6.347, 14.871, 6.085], [4.319, 5.955, 6.229], [11.559, 8.351, 14.852], [3.176, 8.588, 7.729], [4.368, 4.093, 10.931], [11.56, 4.587, 1.394], [3.244, 6.87, 2.819], [11.95, 3.196, 10.467], [13.105, 8.406, 11.041], [8.478, 7.685, 12.139], [13.061, 3.834, 4.629], [8.193, 2.329, 10.853], [14.83, 11.277, 7.347], [7.722, 14.519, 8.416], [1.315, 4.618, 8.171]]}}, "run_times": ["melt and quench on a learned NEP in LAMMPS, and an anneal on PET-MAD-S 1.6, 6 runs (98 to 102 atoms): 839 to 1,278 s each on 4 vCPUs (AMD EPYC, Intel Xeon).", "r²SCAN+rVV10 relaxation in VASP, 6 runs (98 to 102 atoms): 740 to 1,997 s each on 16 vCPUs (AMD EPYC, Intel Xeon).", "r²SCAN response to a field in VASP, 2 runs (98 to 102 atoms): 2,715 to 3,715 s each on 16 vCPUs (Intel Xeon).", "r²SCAN+rVV10 force constants in VASP, 2 runs (98 to 102 atoms): 660 to 1,075 s each on 16 vCPUs (AMD EPYC).", "r²SCAN+rVV10 elastic constants in VASP, 6 runs (98 to 102 atoms): 1,217 to 2,057 s each on 16 vCPUs (AMD EPYC, Intel Xeon).", "HSE06 levels in VASP, 4 runs (98 to 102 atoms): 179 to 426 s each on 16 vCPUs (AMD EPYC, Intel Xeon).", "r²SCAN optical spectrum in VASP, 4 runs (98 to 102 atoms): 563 to 1,121 s each on 16 vCPUs (AMD EPYC, Intel Xeon).", "r²SCAN response to a field in VASP, with no result, 2 runs: 86 to 11,153 s each on 16 vCPUs (AMD EPYC, Intel Xeon)."]}